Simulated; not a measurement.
{"reaction": "Si(NMe2)3(OMe) → Si(NMe2)2(OMe) + NMe2", "what": "Loss of NMe2 from tris(dimethylamino)(methoxy)silane as a radical, in the gas", "ligands": {"NMe2": "dimethylamido", "OMe": "methoxo"}, "about": "Each species is calculated as one uncharged molecule in vacuum, in its lowest form found, whatever its form in a real solid, liquid or vapour. Molecules are chosen to fill series, and some have never been made.", "series": ["Loss of NMe2 from M(NMe2)3(OMe) as a radical, in the gas", "Loss of X from Si(OMe)X3 as a radical, in the gas", "Loss of NMe2 from Si(NMe2)3Z as a radical, in the gas", "Loss of NMe2 from Si(NMe2)ₙ(OMe)₄₋ₙ as a radical, in the gas"], "method": {"program": "The DFT code, in Gaussian basis sets, with all electrons and scalar relativity (X2C).", "structures": "Shapes, conformers and spins were searched with the learned potential OrbMol-v2. The lowest few of each spin were then relaxed in PBE0-D3(BJ), which also gave the harmonic vibrations. That used x2c-TZVPPall on C and H, and the energies' basis on other atoms.", "energies": "Single points on those structures, each with a search for lower electronic states, in x2c-TZVPPall (quadruple zeta from K on) with added diffuse functions, and with no counterpoise correction. Open shells are unrestricted, and so is a singlet where that lowers it. Each species has the spin that is lowest in ωB97M-V, which is the main method. ωB97M(2) is a double hybrid.", "CCSD(T)": "On restricted Hartree–Fock orbitals, in x2c-TZVPPall, plus MP2's change on going to x2c-QZVPPall with added diffuse functions. Hf to Hg instead have cc-pwCVTZ-PP and cc-pwCVQZ-PP, with core potentials. The valence is correlated, with any shells just under it, and the rest is frozen. It isn't extrapolated to a complete basis.", "thermal_terms": "An ideal gas at 1 bar, of rigid rotors with PBE0-D3(BJ)'s unscaled harmonic vibrations. The entropy of modes under about 100 cm⁻¹ is damped by Grimme's formula. Only one conformer counts, so entropies and free energies of floppy molecules are rough. All the methods share these terms, and the spin–orbit shift.", "charges_and_bond_orders": "Intrinsic charges and spin populations come from the DFT code's own form of intrinsic atomic orbitals, and bond orders are Wiberg–Mayer indices in similar orbitals.", "spin_orbit_coupling": "Only degenerate radicals' first-order lowering is counted, from their PBE0 orbitals, or for a free atom from the DFT code's built-in PBE atom."}, "check_against_measurements": "This reaction counts as unchecked, as the check had too few cases like it. On 36 measured main-group bond enthalpies (nearly all to H, halogens or alkyls, and none of them to Ga or In), ωB97M-V is off by a mean of 10 kJ/mol (3.1%), and passes the marks that were set beforehand.", "check_of_the_search": "Of 139 random reactions that were searched again, with 2.5 times the effort and other random starts, 0 of 263 species and 2 of 32 saddles came out over 4 kJ/mol lower. The largest fall in a barrier was 41 kJ/mol (13%). The reaction enthalpies moved by a mean of 0.1 kJ/mol (0.04%). That leaves out 1 whose repeat hadn't ended.", "products_less_reactants": {"enthalpy_at_298_K_kJ_per_mol": {"ωB97M-V": 428.2, "PBE0-D3(BJ)": 396.4, "r²SCAN-D4": 379.7, "ωB97M(2)": 425.7, "CCSD(T)": 423.2}, "agreement": "The 5 values agree on its sign. They span 49 kJ/mol, or 11% of ωB97M-V's.", "its_parts_kJ_per_mol": {"ωB97M-V electronic energy": 442.5, "spin–orbit shift": 0.0, "PBE0-D3(BJ) zero-point energy": -18.0, "heating to 298 K": 3.7}, "PBE0-D3(BJ)_entropy_at_298_K_J_per_mol_K": 210, "ωB97M-V_Gibbs_energy_at_1_bar_kJ_per_mol": {"298 K": 366, "500 K": 323, "700 K": 282}, "D3(BJ)_dispersion's_part_of_PBE0's_value_kJ_per_mol": 23.9}, "the_broken_bond_in_PBE0-D3(BJ)": {"ligand": "NMe2", "distances_Å": {"Si–N": 1.715}, "bond_order": 0.82, "relaxed_force_constant_N_per_m": 427, "ligand's_intrinsic_charge_e": -0.37, "ligand's_Bader_charge_e": -0.78, "electronic_energy_to_part_the_unrelaxed_fragments_kJ_per_mol": 418, "their_relaxation_afterwards_kJ_per_mol": {"the rest": -7, "the ligand": -1}}, "ceilings_on_the_rate": {"method": "A rough ceiling, as no path was searched: the equilibrium constant, times the rate at which the two products would rejoin if every collision of hard spheres 5 Å across did so, and at most kT/h. A barrier to rejoining, a change of spin or the need to line up makes the real rate lower, perhaps by powers of ten. It's the forward rate alone, in the high-pressure limit, so a small molecule at a reactor's pressure can be far slower, and a surface far faster. The rates aren't checked against measurements, and an error of 10 kJ/mol changes one 8-fold at 300 °C. The methods share their entropies, whose error can be tenfold too, and isn't in the spread.", "200 °C": {"log10_of_the_rate_per_s": {"ωB97M-V": -26.5, "PBE0-D3(BJ)": -23.0, "r²SCAN-D4": -21.1, "ωB97M(2)": -26.2, "CCSD(T)": -25.9}, "spread_across_methods_in_powers_of_ten": 5.4, "in_ωB97M-V": {"set_by": "the products' parting", "ΔH_kJ_per_mol": 427, "log10_of_the_prefactor_of_exp(−ΔH/RT)_per_s": 20.7}}, "300 °C": {"log10_of_the_rate_per_s": {"ωB97M-V": -18.3, "PBE0-D3(BJ)": -15.4, "r²SCAN-D4": -13.9, "ωB97M(2)": -18.1, "CCSD(T)": -17.8}, "spread_across_methods_in_powers_of_ten": 4.4, "in_ωB97M-V": {"set_by": "the products' parting", "ΔH_kJ_per_mol": 427, "log10_of_the_prefactor_of_exp(−ΔH/RT)_per_s": 20.6}}, "400 °C": {"log10_of_the_rate_per_s": {"ωB97M-V": -12.6, "PBE0-D3(BJ)": -10.1, "r²SCAN-D4": -8.8, "ωB97M(2)": -12.4, "CCSD(T)": -12.2}, "spread_across_methods_in_powers_of_ten": 3.8, "in_ωB97M-V": {"set_by": "the products' parting", "ΔH_kJ_per_mol": 426, "log10_of_the_prefactor_of_exp(−ΔH/RT)_per_s": 20.5}}}, "species": [{"species": "Si(NMe2)3(OMe)", "name": "tris(dimethylamino)(methoxy)silane", "formula": "C7H21N3OSi", "spin": "singlet", "starts_relaxed": {"by the learned potential": 32, "by DFT, until clearly higher": 2}, "in_PBE0-D3(BJ)": {"bonds_to_the_centre": [{"ligand": "NMe2", "count": 3, "distances_Å": {"Si–N": 1.715}, "bond_order": 0.82, "relaxed_force_constant_N_per_m": 427, "ligand's_intrinsic_charge_e": -0.37}, {"ligand": "OMe", "count": 1, "distances_Å": {"Si–O": 1.649}, "bond_order": 0.73, "relaxed_force_constant_N_per_m": 435, "ligand's_intrinsic_charge_e": -0.47}], "angles_degrees": {"N–Si–N": [106, 111, 115], "N–Si–O": [103, 108, 114]}, "centre's_charge_e": {"intrinsic": 1.57, "Bader": 3.18}, "dipole_moment_D": 0.96, "highest_filled_level_eV": -5.95, "orbital_gap_eV": 5.69, "zero_point_energy_kJ_per_mol": 766.9, "entropy_at_298_K_J_per_mol_K": 553, "strongest_harmonic_infrared_bands_[cm⁻¹,km/mol]": [[1028, 406], [1149, 179], [2969, 202], [2982, 274], [3012, 262]], "atoms_Å": "Si 0.000 0.000 0.000; C 2.344 1.478 0.043; N 1.110 1.111 0.690; C 1.025 1.575 2.051; H 2.351 1.125 -0.988; H 2.472 2.568 0.028; H 3.220 1.053 0.552; H 1.844 1.183 2.670; H 0.082 1.264 2.503; H 1.077 2.671 2.102; C -2.687 -0.358 0.418; N -1.556 0.536 0.473; C -1.937 1.919 0.593; H -2.351 -1.391 0.325; H -3.343 -0.138 -0.435; H -3.295 -0.278 1.328; H -2.477 2.102 1.532; H -1.056 2.561 0.579; H -2.598 2.234 -0.227; C -0.205 0.920 -2.564; N 0.228 -0.136 -1.687; C 1.075 -1.111 -2.324; H -0.741 0.515 -3.431; H 0.636 1.517 -2.948; H -0.883 1.598 -2.043; H 1.341 -1.896 -1.619; H 0.560 -1.577 -3.174; H 2.003 -0.664 -2.712; C 0.331 -1.875 1.876; O 0.180 -1.555 0.518; H 1.232 -1.420 2.300; H 0.417 -2.959 1.969; H -0.532 -1.546 2.467"}}, {"species": "Si(NMe2)2(OMe)", "name": "bis(dimethylamido)(methoxo)silicon", "formula": "C5H15N2OSi", "spin": "doublet", "⟨S²⟩_in_ωB97M-V": 0.752, "starts_relaxed": {"by the learned potential": 32, "by DFT, until clearly higher": 3}, "in_PBE0-D3(BJ)": {"bonds_to_the_centre": [{"ligand": "NMe2", "count": 2, "distances_Å": {"Si–N": 1.716}, "bond_order": 0.9, "relaxed_force_constant_N_per_m": 416, "ligand's_intrinsic_charge_e": -0.35}, {"ligand": "OMe", "count": 1, "distances_Å": {"Si–O": 1.658}, "bond_order": 0.78, "relaxed_force_constant_N_per_m": 407, "ligand's_intrinsic_charge_e": -0.46}], "angles_degrees": {"N–Si–N": [109], "N–Si–O": [103, 115]}, "centre's_charge_e": {"intrinsic": 1.12, "Bader": 2.36}, "centre's_intrinsic_spin_population": 0.72, "dipole_moment_D": 0.92, "highest_filled_level_eV": -5.0, "orbital_gap_eV": 3.55, "zero_point_energy_kJ_per_mol": 546.2, "entropy_at_298_K_J_per_mol_K": 484, "strongest_harmonic_infrared_bands_[cm⁻¹,km/mol]": [[1018, 194], [1140, 215], [2986, 275], [2993, 139], [3018, 163]], "atoms_Å": "Si 0.000 0.000 0.000; C 0.086 -0.519 2.725; N 0.166 -1.018 1.372; C 0.315 -2.447 1.282; H 0.989 -0.773 3.297; H -0.016 0.567 2.722; H -0.774 -0.942 3.260; H 0.376 -2.754 0.237; H -0.531 -2.975 1.743; H 1.229 -2.787 1.788; C 2.313 1.312 0.678; N 0.943 1.415 0.241; C 0.616 2.700 -0.327; H 3.022 1.498 -0.140; H 2.511 0.317 1.079; H 2.521 2.044 1.467; H -0.428 2.723 -0.633; H 1.243 2.934 -1.198; H 0.774 3.492 0.414; C -2.651 -0.209 -0.382; O -1.521 0.617 -0.232; H -3.539 0.424 -0.365; H -2.628 -0.751 -1.333; H -2.728 -0.938 0.432"}}, {"species": "NMe2", "name": "dimethylaminyl radical", "formula": "C2H6N", "smiles": "C[N]C", "spin": "doublet", "⟨S²⟩_in_ωB97M-V": 0.754}], "run_times": ["search over shapes, conformers and spins, with the learned potential OrbMol-v2, 3 runs (9 to 33 atoms): 11 to 184 s each on 4 vCPUs (AMD EPYC).", "PBE0-D3(BJ) relaxations and vibrations, in the DFT code (33 atoms): 207 s on 16 vCPUs (AMD EPYC).", "single points in four functionals, with PBE0's charges and bond orders, in the DFT code (33 atoms): 180 s on 16 vCPUs (AMD EPYC).", "PBE0-D3(BJ) relaxations and vibrations, in the DFT code (24 atoms): 262 s on 8 vCPUs (AMD EPYC).", "single points in four functionals, with PBE0's charges and bond orders, in the DFT code (24 atoms): 149 s on 8 vCPUs (AMD EPYC).", "PBE0-D3(BJ) relaxations and vibrations, in the DFT code (9 atoms): 16 s on 4 vCPUs (AMD EPYC).", "single points in four functionals, with PBE0's charges and bond orders, in the DFT code (9 atoms): 31 s on 4 vCPUs (AMD EPYC).", "CCSD(T) in a triple-zeta basis, and MP2 in a quadruple-zeta one, in the DFT code, 2 runs (24 to 33 atoms): 44 to 63 s each on one H200.", "CCSD(T) in a triple-zeta basis, and MP2 in a quadruple-zeta one, in the DFT code (9 atoms): 28 s on 8 vCPUs (AMD EPYC).", "PBE0-D3(BJ) single points of the two unrelaxed fragments, in the DFT code (24 atoms): 12 s on 8 vCPUs (AMD EPYC)."]}